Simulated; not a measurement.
{"formula": "PtI3", "space_group": "C2/c", "property": "point defect", "of": {"defect": "F on I's site", "site": ["I", "8f", 0.1314, 0.4348, 0.1382]}, "method": {"name": "r²SCAN+rVV10 supercell at one k-point, searched from several starting structures in PBEsol, corrected for its size, and set against HSE06's band edges", "program": "VASP 6.6.1, with our DFT code for the band edges and the permittivity, and pydefect 0.10.1 for the correction"}, "notes": ["An electron that might trap itself beside it wasn't sought. Only the nearest neighbours are listed, so longer bonds may be left out."], "caution": "Some of these results are doubtful; see the notes after them.", "values": {"host_band_gap_eV": 1.0, "stable_charges": [0], "transition_levels": [], "formation_energy_with_fermi_level_at_valence_band_top_eV": {"0": 0.31, "-1": 1.91, "-2": 2.88}, "formation_energy_with_fermi_level_in_mid_gap_eV": 0.31, "growth_for_these_energies": {"chemical_potentials_from_elements_at_0_K_eV": {"F": -2.04, "I": -0.16}, "in_equilibrium_with": ["solid IF₅ from the Materials Project", "solid Pt₇I₁₅ from our own calculations"]}}, "structure": {"cell": {"a": 6.737, "b": 12.034, "c": 13.333, "beta": 100.94}, "sites": [["Pt", "4c", 0.25, 0.25, 0], ["Pt", "4e", 0, 0.595, 0.25], ["I", "8f", 0.1075, 0.246, 0.6208], ["I", "8f", 0.1314, 0.4348, 0.1382], ["I", "8f", 0.1443, 0.0992, 0.1229]], "relaxed_in": "r²SCAN+rVV10", "starting_structure": "a calculated one from the Materials Project"}, "ground_state": {"method": "r²SCAN+rVV10", "program": "our DFT code", "energy_above_hull_meV_per_atom": 0, "magnetic_order": "none"}, "notes_on_the_results": {"notes": ["Charges from +2 to −2 were calculated, in a supercell of 48 atoms whose images lie 11.8 Å apart. There, at one mean-value k-point, away from Γ, VASP relaxed 18 defect structures with PBEsol, and then, with r²SCAN+rVV10, the best at each charge that the defect held. A relaxation stops, often at its first step in the second functional, once it is predicted to gain under 4 meV more in the first or 8 meV in the second, and that gain is counted. One that runs out of steps may have up to 50 meV left. The size correction (after Kumagai and Oba) uses a static permittivity of 10 to 24 by axis, from our DFT code's perturbation theory with r²SCAN. That functional gives this crystal a direct gap of only 0.47 eV, so the permittivity is a rough one, from a coarse k-mesh that avoids the points of high symmetry. Of three sites it is on the one that is lowest at a charge of 0, by 0.35 and 0.54 eV in PBEsol. Its other charges were started only there, and on another site its levels may differ.", "Aligned by the mean electrostatic potential, HSE06's valence-band top lies 0.39 eV below r²SCAN+rVV10's, and its conduction-band bottom 0.16 eV above r²SCAN+rVV10's, whose gap is 0.44 eV with the supercell's settings. These values leave out spin–orbit coupling, which narrows the ground state's gap by 0.05 eV. Unless it is said below, a deep level stays put while those edges move, so its depth changes by that edge's shift.", "The defect is neutral at every Fermi level, with no level in the gap. No negative state was found to be stable in the gap (though the crossing (0/−2) lies only 0.28 eV inside the conduction band).", "At a charge of 0, it has 1 Pt at 1.99 Å, where I had 2 Pt at 2.69 to 3.09 Å (of which 1 Pt is now 3.86 Å away), and lies 0.7 Å off the site.", "At a charge of −2 it or the atoms near it can rearrange, but the best such structure that was found misses being stable by 0.56 eV where it comes nearest: it has 1 Pt at 2.09 Å, where I had 2 Pt at 2.69 to 3.09 Å (of which 1 Pt is now 3.45 Å away), and lies 1.0 Å off the site.", "By these energies the crystal can't form from I₂ at 1000 K and 1 bar (−1.06 eV for I), so the growth that needs the least of that gas is taken, whether or not it is the best.", "The remaining notes are on the crystal's structure and ground state.", "The ground state's band edges weren't searched for again with spin–orbit coupling, so its gap with that may be too wide.", "In r²SCAN+rVV10, a gap as narrow as this crystal's is often half the real one, or less."], "on_the_method": {"known_error": "This sort of defect wasn't checked systematically, but donors' levels deeper than 0.1 eV were 0.4 eV from measured ones on average, and anion vacancies' 0.6 eV; formation energies were 0.5 eV off for Schottky and Frenkel pairs, nearly all in halides, and a like calculation of neutral oxygen vacancies was 0.8 eV off."}}, "run_times": {"this_property": ["Our DFT code, r²SCAN single point (16 atoms, 24 k-points): 19 s on 4 vCPUs (AMD EPYC).", "Our DFT code, r²SCAN single point (16 atoms, 80 k-points): 18 s on 16 vCPUs (AMD EPYC).", "Our DFT code, r²SCAN single point with band energies, 2 runs (16 atoms, 50 k-points): 17 s (bands at 30 k-points) and 24 s (bands at 75 k-points) on 16 vCPUs (AMD EPYC).", "Our DFT code, r²SCAN single point with band energies (16 atoms, 45 k-points, bands at 4 k-points): 29 s on 4 vCPUs (Intel Xeon).", "Our DFT code, HSE06 single point with band energies (16 atoms, 30 k-points, bands at 10 k-points): 8.9 min on 32 vCPUs (Intel Xeon).", "Our DFT code, r²SCAN DFPT permittivity and Born charges with their ground state (16 atoms, 24 k-points): 7.6 min on 16 vCPUs (AMD EPYC).", "Our DFT code, r²SCAN DFPT Γ-point phonons with their ground state (16 atoms, 24 k-points): 2.6 min on 16 vCPUs (Intel Xeon).", "pydefect, finite-size charge corrections, 15 runs: 2 to 3 s each on 4 vCPUs (AMD EPYC), summing to 34 s.", "Its runs, timed or not, include those on the perfect crystal, and any on an element, but not those behind its hull of competing phases."]}}